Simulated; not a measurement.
{"formula": "LiSiBS4", "space_group": "I-4", "property": "spin–orbit splittings at the band edges", "method": {"name": "r²SCAN with spin–orbit coupling", "program": "dft", "known_error": "In our tests on 11 semiconductors with no atom heavier than tellurium, r²SCAN's split-off energies were typically 5% under the measured ones (in Carrier and Wei, arXiv:cond-mat/0403409), while its gaps are usually too narrow, and its spin splittings have had only one test against measurement (Sakano et al., arXiv:1205.3005)."}, "notes": ["The bands, and so the gap, were made self-consistent with spin–orbit coupling, with no atom moved.", "The remaining notes are on the crystal's structure and ground state.", "The gap in r²SCAN is typically 20 to 30% too narrow, by our tests."], "values": {"r²SCAN_gap_without_the_coupling_eV": 3.46, "r²SCAN_gap_with_the_coupling_eV": 3.45, "valence_top_at": "Γ", "conduction_bottom_at": "Γ", "valence_spin_splitting_meV": 0, "valence_spin_splitting_coefficient_α_eV_Å": 0.08, "conduction_spin_splitting_meV": 0, "conduction_spin_splitting_coefficient_α_eV_Å": "under 0.05"}, "structure": {"cell": {"a": 5.495, "c": 8.503}, "sites": [["Li", "2a", 0, 0, 0], ["Si", "2b", 0, 0, 0.5], ["B", "2c", 0, 0.5, 0.25], ["S", "8g", 0.194, 0.2639, 0.3636]], "relaxed_in": "r²SCAN", "starting_structure": "a calculated one from the Open Quantum Materials Database"}, "ground_state": {"method": "r²SCAN", "program": "dft", "energy_above_hull_meV_per_atom": 18, "magnetic_order": "none"}, "notes_on_the_results": {"notes": ["Without the coupling, neither edge is a threefold level that lies clear of the other bands, so no split-off energy is given.", "Spins at the valence edge: the band's two branches lie within 1 meV of each other. Near Γ they part by 2αk, with a linear coefficient α of 0.08 eV Å across [0 0 1] and next to nothing along it. The spins turn the opposite way to k as k goes round the point, in Dresselhaus's pattern. Their component along any one axis makes up at most 50% of their squared length, with each direction of k weighted by its splitting squared. Rashba's pattern makes up 0% of the spins' squared length, with the same weights.", "Spins at the conduction edge: the band's two branches lie within 1 meV of each other. Near Γ they have no splitting that is linear in k, or one with a coefficient under 0.05 eV Å. The fit gives about 0.005, which is too small to be resolved here."]}, "run_times": {"this_property": ["r²SCAN+SOC single point with band energies (7 atoms, 75 k-points, with a search for the band edges over many further k-points): 9 s on 16 vCPUs (Intel Xeon)."]}}